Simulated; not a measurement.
{"formula": "Si2ON2", "space_group": "Cmc2_1", "property": "point defect", "of": {"defect": "Co on Si's site"}, "method": {"name": "HSE06 supercell at one k-point, with the atoms relaxed from where r²SCAN left them after a search in PBEsol, and corrected for its size, with r²SCAN's changes of energy in a larger supercell of 160 atoms", "program": "VASP 6.6.1, with our DFT code for the band gap and the permittivities, and pydefect 0.10.1 for the correction", "known_error": "Twelve levels of V to Ni in five semiconductors, none an oxide or halide, lay 0.2 eV too near the valence band on average and up to 0.75; those tests had no larger supercell and no relaxation in the hybrid. This method failed a later check on 3d metals on a host atom's site, though it would have passed without the cases in Ge. It missed 10 of 29 measured levels, and we allowed at most a fifth. With each missed one put at a band edge, it was off by 22% of the gap on average, and a guess of mid-gap by 22%. That leaves out 16 more, which it hadn't settled or hadn't been run for. Of the 14 in hosts other than Ge it missed 1, and was off by 9%, against that guess's 22%."}, "notes": ["Charges from +3 to −3 were calculated, in a supercell of 80 atoms whose images lie 10.5 Å apart. There, at one mean-value k-point, away from Γ, VASP relaxed 61 defect structures with PBEsol, and then, with r²SCAN, the best at each charge that the defect held. A relaxation stops, often at its first step in the second functional, once it is predicted to gain under 4 meV more in the first or 8 meV in the second, and that gain is counted. One that runs out of steps may have up to 50 meV left. The size correction (after Kumagai and Oba) uses a static permittivity of 5.3 to 6.4 by axis.", "Where Co has a partly filled d or f shell, its levels are less sure, since its starting structures and spins come from semilocal functionals, and a hybrid too can misplace such a shell.", "Only the nearest neighbours are listed, so longer bonds may be left out.", "The remaining notes are on the crystal's structure and ground state.", "The gap in r²SCAN is typically 20 to 30% too narrow, by our tests."], "caution": "Some of these results are doubtful; see the notes after them.", "values": {"host_band_gap_eV": 6.59, "stable_charges": [1, 0, -1, -2], "transition_levels": [{"charges": "+1/0", "above_valence_band_eV": 0.0, "below_conduction_band_eV": 6.58}, {"charges": "0/-1", "above_valence_band_eV": 1.28, "below_conduction_band_eV": 5.3}, {"charges": "-1/-2", "above_valence_band_eV": 3.49, "below_conduction_band_eV": 3.1}], "capture_of_a_carrier": {"charge_before": -2, "captures": "hole", "zero_phonon_line_eV": 3.49, "relaxation_energy_eV": 0.78, "mean_phonon_energy_meV": 109, "huang_rhys_factor": 7.2, "classical_barrier_to_nonradiative_capture_eV": 2.34, "emission_peak_if_radiative_eV": 2.71, "emission_width_at_300_K_eV": 0.7}}, "structure": {"cell": {"a": 8.885, "b": 5.501, "c": 4.856}, "sites": [["Si", "8b", 0.1768, 0.1506, 0], ["O", "4a", 0, 0.2108, 0.0513], ["N", "8b", 0.2183, 0.1241, 0.6552]], "relaxed_in": "r²SCAN", "starting_structure": "a measured one from the Crystallography Open Database"}, "ground_state": {"method": "r²SCAN", "program": "our DFT code", "energy_above_hull_meV_per_atom": 0, "magnetic_order": "none"}, "notes_on_the_results": {"notes": ["VASP then relaxed the perfect cell and seven of the defect's structures in HSE06, on the same lattice. The perfect cell's atoms moved by up to 0.03 Å, which gained 0.02 eV, and the defect's structures were given the same moves beforehand. The valence-band top is the perfect cell's highest level, moved by r²SCAN's step from its k-point to the true top. The gap of 6.59 eV is HSE06's by our DFT code on r²SCAN's structure, less the 0.02 eV by which relaxing narrowed it at the cell's k-point.", "With r²SCAN, VASP also relaxed the states that are stable or nearly so in a larger supercell, of 160 atoms whose images lie 13.2 Å apart, and corrected them likewise. That changed their energies by −0.06 eV at +1, −0.03 eV at 0, −0.07 eV at −1, −0.16 eV at −2 and −0.10 eV at −3. HSE06 wasn't run in that cell, and its energies at those charges are given the same changes.", "As the Fermi level rises through the gap, the defect's charge goes from +1 to 0, then −1, then −2. (+1/0) lies 0.00 eV above the valence-band top and 6.58 eV below the conduction-band bottom. (0/−1) lies 1.28 eV above the valence-band top and 5.30 eV below the conduction-band bottom. (−1/−2) lies 3.49 eV above the valence-band top and 3.10 eV below the conduction-band bottom.", "Counting from the valence-band top, the study from r²SCAN's energies, in HSE06's gap of 6.61 eV on r²SCAN's structure, has (+1/0) at 0.71 eV; (0/−1) at 1.96 eV; (−1/−2) at 3.91 eV.", "At a charge of −1, with four unpaired electrons and 82% of the atoms' spin on one Co, it has 1 O at 1.79 Å and 3 N at 1.87 Å, where Si had 1 O at 1.62 Å and 3 N at 1.72 Å. At a charge of −2, with three unpaired electrons and 93% of the atoms' spin on one Co, it has 1 O at 1.86 Å and 3 N at 1.95 Å, where Si had 1 O at 1.62 Å and 3 N at 1.72 Å. At a charge of 0, with five unpaired electrons and 70% of the atoms' spin on one Co, it has 1 O at 1.77 Å and 3 N at 1.82 Å, where Si had 1 O at 1.62 Å and 3 N at 1.72 Å. At a charge of +1, it has 1 O at 1.67 Å and 3 N at 1.76 Å, where Si had 1 O at 1.62 Å and 3 N at 1.72 Å.", "In HSE06 some of the charge is in a band at a charge of +2, so that state is left out.", "The defect's own relaxation in HSE06 gained 0.04 eV at +3, 0.03 eV at +1, 0.01 eV at 0, 0.01 eV at −1, 0.01 eV at −2 and 0.06 eV at −3.", "At a charge of −2 the defect can capture a hole from the valence-band top, which frees 3.49 eV. The atoms then move, by 1.4 amu^½ Å in mass-weighted distance, and give 0.78 eV to phonons, so the emission peaks at 2.71 eV. Of that relaxation, 0.30 eV is the correction for the cell's size, mostly for the ions' polarisation beyond it. The motion and its forces are only those within the cell. By the forces that set off that motion, the phonons' mean energy is 109 meV, and so the Huang–Rhys factor is 7.2. That makes the band 0.69 eV wide at half its height in the cold, and 0.70 eV at 300 K. The two states' parabolas cross 2.3 eV up, which is the classical barrier to capture without light. Any error in HSE06's gap passes into these energies. Stiff modes rule the phonons' mean energy, so the Huang–Rhys factor is a lower bound. This isn't the light of a transition within Co's own d or f shells, which wasn't calculated. In our one test, HSE06 put the emission of C in GaN 0.6 eV too low.", "The level (+1/0) lies so near the valence-band top that the charge +1 may not be stable. HSE06 often makes so wide a gap too narrow, by a few tenths of an eV or, in the widest, by over 2 eV, so levels may lie further from one edge or both than is given, and one just inside the true gap may be missed.", "The functionals r²SCAN and HSE06 agree that this defect can turn positive (a donor level) or negative (an acceptor level), and that it is stable at a charge of +1, 0, −1 and −2. A level counts here however deep it is, and needn't dope the crystal. The defect has no settled list of charges in DD-RSH-CAM. Of the levels that can be compared, (+1/0) differs most: r²SCAN and HSE06 put it 11% and 0% of the way up their gaps, and differ by 11% of the gap. Levels that aren't settled in DD-RSH-CAM are left out of this comparison, and the functionals may differ more on those. These results aren't independent: each hybrid starts from r²SCAN's structures and spins and tries no other charge, and r²SCAN takes HSE06's band edges.", "Across a series of dopants on Si's site in this crystal, r²SCAN, HSE06 and DD-RSH-CAM mostly agree on the trend of the levels that all three give as values. Among 9 dopants, 36 pairs of those levels have the same charges and lie at least 5% of the gap apart in some functional, and all three put 34 of these pairs in the same order. That leaves out any level that one of them doesn't settle, on which they may agree less. On whether a dopant can turn positive, negative, both or neither anywhere in the gap, they agree for 6 of the 7 whose stable charges all three give."]}, "run_times": {"this_property": ["Our DFT code, r²SCAN single point (10 atoms, 72 k-points): 4 s on 4 vCPUs (AMD EPYC).", "Our DFT code, HSE06 single point with band energies (10 atoms, 60 k-points, bands at 2 k-points): 28 s on 16 vCPUs (AMD EPYC).", "Our DFT code, r²SCAN single point with band energies (10 atoms, 180 k-points, bands at 4 k-points): 5 s on 4 vCPUs (AMD EPYC).", "Our DFT code, r²SCAN DFPT Γ-point phonons, permittivity and Born charges with their ground state (10 atoms, 72 k-points, further k-points of its own for the field's response): 14 s on 16 vCPUs (AMD EPYC).", "pydefect, finite-size charge corrections, 79 runs: 1 to 3 s each on 4 vCPUs (AMD EPYC), summing to 2.8 min.", "Its runs, timed or not, include those on the perfect crystal, and the semilocal search for the defect's structures."]}}